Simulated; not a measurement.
{"formula": "NpTe", "space_group": "Fm-3m", "property": "Bader charges", "method": {"name": "r²SCAN+rVV10, with Bader's analysis of the density", "program": "our DFT code", "known_error": "In our tests on over 100 crystals, our DFT code's and VASP's mean charges of an element differed by 0.01 e in the median, and by about 0.3 e at most, in perchlorates, where our DFT code's match a calculation with all the electrons."}, "notes": ["A Bader charge is not an oxidation state: in a salt it's usually smaller, and in an alloy it also counts how the atoms share the space.", "Our own script averages the atoms' charges, and gives any maximum of the density on a bond between two like atoms of a non-metal or metalloid to those atoms.", "Electrons between the atoms, as in an electride, count as an atom's unless the density has a maximum there.", "The values leave out spin–orbit coupling.", "The remaining notes are on the crystal's structure and ground state.", "A partly filled 5f shell has several states in r²SCAN, and a calculation can end in one that is up to 0.1 eV per atom above the lowest, with another gap and another ranking of the magnetic orders. In our tests, r²SCAN's volumes for metals with moments on uranium, plutonium or americium ran from 6% too small to 15% too large.", "The ground state's moments on neptunium are the spins alone, without the orbital moments that spin–orbit coupling brings. The real moments on neptunium, and their order, may be quite different, and in many such metals they vanish.", "DFT can miss strong correlation in the 5f bands of neptunium, so the real states at the Fermi level may be quite different.", "r²SCAN+rVV10 can give a metal moments that are too large, or that the real one lacks, and can choose the wrong order."], "caution": "The crystal's structure or ground state is in some doubt; see the notes after the results.", "values": {"mean_charges_e": {"Np": 1.4, "Te": -1.4}, "mean_basin_volumes_Å3": {"Np": 24.2, "Te": 37.4}}, "structure": {"cell": {"a": 6.271}, "sites": [["Np", "4a", 0, 0, 0], ["Te", "4b", 0.5, 0.5, 0.5]], "relaxed_in": "r²SCAN+rVV10", "starting_structure": "a calculated one from the Materials Project"}, "ground_state": {"method": "r²SCAN+rVV10", "program": "our DFT code", "energy_above_hull_meV_per_atom": 0, "magnetic_order": "antiferromagnetic", "kind_of_order_is_decided_in_this_method": false}, "notes_on_the_results": {"notes": ["The remaining notes are on the crystal's structure and ground state.", "In its magnetic order, a distortion strains the crystal by up to 1.8%, which is averaged out in the structure that is given.", "Its orders lie further apart than couplings of spins could put them, mostly by their fillings of the 5f orbitals, so the order is in doubt."]}, "run_times": {"this_property": ["Our DFT code, r²SCAN+rVV10 single point with Bader charges (4 atoms, 2,025 k-points, spin-polarised): 37 s on 16 vCPUs (AMD EPYC)."]}}